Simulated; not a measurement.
{"formula": "Ca3AuGa3", "space_group": "C2/m", "property": "electric field gradients and quadrupole couplings", "method": {"name": "r²SCAN", "program": "dft", "known_error": "These runs use's own PAW data, which differ from the ground state's."}, "notes": ["The gradients are for atoms at rest. Vzz is the tensor's principal value of largest size. A coupling is the size of eQVzz/h, for the isotope's tabulated quadrupole moment Q (Stone, IAEA, INDC(NDS)-0833, 2021). A site's number counts its element's sites in the structure's order.", "Spin–orbit coupling is left out, which can move the gradients at and beside Au. In our tests it moved some heavy elements' by next to nothing, and Bi's in Bi₂Se₃ by over half."], "caution": "Some of these results are doubtful; see the notes after them.", "structure": {"cell": {"a": 10.873, "b": 4.506, "c": 14.684, "beta": 110.17}, "sites": [["Ca", "4i", 0.035, 0, 0.3828], ["Ca", "4i", 0.1074, 0, 0.9241], ["Ca", "4i", 0.2467, 0, 0.2303], ["Au", "4i", 0.2513, 0, 0.6075], ["Ga", "4i", 0.3646, 0, 0.4599], ["Ga", "4i", 0.3998, 0, 0.9227], ["Ga", "4i", 0.4586, 0, 0.7685]], "relaxed_in": "r²SCAN", "starting_structure": "a calculated one from the Alexandria database"}, "values": {"sites": {"Ca1": {"Vzz_1e21_V_per_m2": 0.69, "asymmetry": 0.87, "isotope": "43Ca", "quadrupole_coupling_size_MHz": 0.678, "highest_NQR_line_MHz": 0.134}, "Ca2": {"Vzz_1e21_V_per_m2": -0.39, "asymmetry": 0.27, "isotope": "43Ca", "quadrupole_coupling_size_MHz": 0.385, "highest_NQR_line_MHz": 0.082}, "Ca3": {"Vzz_1e21_V_per_m2": -0.49, "asymmetry": 0.77, "isotope": "43Ca", "quadrupole_coupling_size_MHz": 0.481, "highest_NQR_line_MHz": 0.097}, "Au": {"Vzz_1e21_V_per_m2": 19.4, "asymmetry": 0.05, "Vzz_axis": "towards a neighbouring Ga", "isotope": "197Au", "quadrupole_coupling_size_MHz": 256, "highest_NQR_line_MHz": 128}, "Ga1": {"Vzz_1e21_V_per_m2": -6.59, "asymmetry": 0.81, "isotope": "69Ga", "quadrupole_coupling_size_MHz": 27.2, "highest_NQR_line_MHz": 15.0}, "Ga2": {"Vzz_1e21_V_per_m2": -2.31, "asymmetry": 0.02, "isotope": "69Ga", "quadrupole_coupling_size_MHz": 9.56, "highest_NQR_line_MHz": 4.78}, "Ga3": {"Vzz_1e21_V_per_m2": -1.96, "asymmetry": 0.65, "isotope": "69Ga", "quadrupole_coupling_size_MHz": 8.08, "highest_NQR_line_MHz": 4.32}}}, "ground_state": {"method": "r²SCAN", "program": "dft", "energy_above_hull_meV_per_atom": 38, "magnetic_order": "none"}, "notes_on_the_results": {"notes": ["By Löwdin's projections in the DFT code, Au's d orbitals hold 9.58 electrons, and dxy + dx²−y² − (dxz + dyz)/2 − dz² is −0.03, with z along the axis of Vzz. These counts move charge from anions to cations, so they compare only between sites with like neighbours, and to about 0.03 electron. A positive imbalance makes Vzz more positive, but uneven p orbitals, which aren't counted, often outweigh it.", "The gradient at Au is less sure than the known error says. Those of linear gold(I) were 11 to 38% too small, and those of square-planar gold(III) up to 1.9 mm/s off, most of all where the measured one is near zero.", "At Ca1, Ca2, Ca3, Ga1, Ga2 and Ga3, a coarser mesh of k-points may change the gradient by up to a quarter, or by 0.04 × 10²¹ V/m² where it is small.", "Where the asymmetry is near 1, Vzz's sign and axis say little."]}, "run_times": {"this_property": ["r²SCAN single point with electric field gradients (14 atoms, 720 k-points): 33 s on 16 vCPUs (Intel Xeon).", "r²SCAN single point with electric field gradients on a coarser k-mesh as a check (14 atoms, 288 k-points): 73 s on 4 vCPUs (Intel Xeon).", "r²SCAN single point (14 atoms, 288 k-points): 19 s on 16 vCPUs (AMD EPYC).", "Together these used 19 vCPU-minutes."]}}